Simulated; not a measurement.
{"material": "amorphous AlLaO₃ on Ge", "family": "amorphous insulators on silicon, germanium and other cubic channels", "design": {"channel": "Ge", "host": "Al", "guest": "La", "share": 0.5, "nitrogen": 0}, "what": "one periodic stack of amorphous AlLaO₃ and Ge(001), with two interfaces", "formula": "Al26La26Ge88O94", "method": "A stack is periodic, with two abrupt interfaces on Ge(001), and has no native oxide, interlayer, hydrogen or fixed charge. The insulator has just enough extra anions to take the electrons of the faces' cut bonds. The insulator was melted and quenched between the faces by the learned potential PET-MAD, with every mass set to 25 u, under restraints that keep the channel whole, its back bonds free of anions, the anions apart and the film unpolarised. Then r²SCAN relaxed it for up to about eight steps at one k-point, with the channel's inner planes held, and lined up the two sides by the potentials at their atoms. The insulator's edges are medians over 6 cells of the glass alone, which PET-MAD quenched and r²SCAN relaxed. They are from PBE0 with 1/ε∞ of exact exchange, in one snapshot of PET-MAD's zero-point and 300 K vibrations. The channel's edges are HSE06's at r²SCAN's lattice, with the valence edge raised as spin–orbit coupling raises r²SCAN's. The code is our DFT code, but for the channel's lattice and spin–orbit shift and the glass's ε∞, which are VASP's.", "check_against_measurements": {"summary": "This method failed its check, against internal photoemission from one group on 12 channels and photoemission from seven groups on silicon. Between channels, a change in the insulator's conduction edge over the channel's valence edge was 0.68 eV off (root mean square), where 0.5 was allowed and predicting no change gives 0.70. A change of insulator was 0.69 eV off for electrons, against 0.64, and 0.87 for holes, against 0.92. Without silica, both were about twice as far off as predicting no change. Against internal photoemission, the conduction edges of insulators other than silica lay 0.5 eV too low on silicon, on average, and 0.5 eV too high on germanium. Barriers for holes were 0.7 eV too high on average, and Al₂O₃'s and HfO₂'s on silicon 0.9 to 2.3 eV too high. Nine of the alloy channels weren't compared, SiGe among them. The channel's gap, which the barrier for electrons subtracts, is unchecked, as are the density, the permittivity and the bonds.", "properties": {}}, "caveats": ["The potential feels no long-range field, and it sets where the ions near the interface end up, and so the interface's dipole. Melting eight pairs again in r²SCAN moved their mean barriers by up to 0.7 eV, and the standard errors leave that out.", "A stack has a gap if r²SCAN gives it over 0.3 eV at its one k-point. The others are averaged in, and the mean is unsound if they are the majority.", "By our own rule, a cell is partly crystallised if its cations' strongest Bragg peak is over half a perfect crystal's. Glassy ones have 0.15 to 0.4 of it, and some lie between.", "The hybrid's gaps of these glasses can miss those of real films by about 2 eV either way. Silica's is 9.9 eV against a measured 8.9 (Afanas'ev and Stesmans, 2000)."], "against_photoemission": "This very pair wasn't compared. In the check's Al₂O₃ on Ge, the insulator's conduction edge over the channel's valence edge is 0.58 eV above one group's measured value, and the barrier for holes is 0.48 eV above what follows from that group's gap of the insulator. In the check's Hf₂La₂O₇ on Ge, the insulator's conduction edge over the channel's valence edge is 0.71 eV above one group's measured value, and the barrier for holes is 0.65 eV below what follows from that group's gap of the insulator. This design may miss by another amount.", "this_stack": {"electron_barrier_ev": 3.258, "hole_barrier_ev": 2.266, "r2scan_gap_at_one_k_point_ev": 0.977}, "mean_of_all_stacks": {"electron_barrier_ev": 3.098, "hole_barrier_ev": 2.426, "percent_with_a_gap": 100.0}, "partly_crystallised": false, "strongest_bragg_peak_of_the_cations": 0.154, "mean_atom_of_the_channel_faces": {"bonds_to_insulator_anions": 2.0, "bonds_to_insulator_cations": 0.062, "bonds_along_the_face": 0.0, "share_with_under_four_bonds": 0.0}, "largest_force_left_ev_angstrom": 0.085, "quench_ps": 13.8, "structure_from_learned_potential": {"lattice_angstrom": [[11.361, 0.0, 0.0], [0.0, 11.361, 0.0], [0.0, 0.0, 32.882]], "sites_fractional": [["Ge", 0.0456, 0.0482, 0.4334], ["Ge", 0.2461, 0.2597, 0.4249], ["Ge", 0.9715, 0.4953, 0.4303], ["Ge", 0.2662, 0.786, 0.4344], ["Ge", 0.4823, 0.9905, 0.4349], ["Ge", 0.7687, 0.2772, 0.4339], ["Ge", 0.4649, 0.4621, 0.43], ["Ge", 0.7167, 0.7654, 0.429], ["Ge", 0.117, 0.3886, 0.3872], ["Ge", 0.3763, 0.1274, 0.389], ["Ge", 0.1308, 0.8909, 0.3891], ["Ge", 0.3727, 0.6306, 0.393], ["Ge", 0.6206, 0.3684, 0.3888], ["Ge", 0.8855, 0.137, 0.3913], ["Ge", 0.6168, 0.896, 0.3849], ["Ge", 0.8604, 0.6393, 0.3902], ["Ge", 0.0018, 0.2554, 0.3448], ["Ge", 0.2544, 0.0047, 0.3446], ["Ge", 0.0004, 0.7559, 0.3481], ["Ge", 0.2513, 0.5087, 0.3466], ["Ge", 0.5003, 0.2468, 0.3451], ["Ge", 0.7574, 0.0115, 0.3465], ["Ge", 0.4996, 0.7517, 0.3465], ["Ge", 0.7472, 0.5018, 0.3469], ["Ge", 0.125, 0.125, 0.3023], ["Ge", 0.375, 0.375, 0.3023], ["Ge", 0.125, 0.625, 0.3023], ["Ge", 0.375, 0.875, 0.3023], ["Ge", 0.625, 0.125, 0.3023], ["Ge", 0.875, 0.375, 0.3023], ["Ge", 0.625, 0.625, 0.3023], ["Ge", 0.875, 0.875, 0.3023], ["Ge", 0.0, 0.0, 0.2591], ["Ge", 0.25, 0.25, 0.2591], ["Ge", 0.0, 0.5, 0.2591], ["Ge", 0.25, 0.75, 0.2591], ["Ge", 0.5, 0.0, 0.2591], ["Ge", 0.75, 0.25, 0.2591], ["Ge", 0.5, 0.5, 0.2591], ["Ge", 0.75, 0.75, 0.2591], ["Ge", 0.125, 0.375, 0.2159], ["Ge", 0.375, 0.125, 0.2159], ["Ge", 0.125, 0.875, 0.2159], ["Ge", 0.375, 0.625, 0.2159], ["Ge", 0.625, 0.375, 0.2159], ["Ge", 0.875, 0.125, 0.2159], ["Ge", 0.625, 0.875, 0.2159], ["Ge", 0.875, 0.625, 0.2159], ["Ge", 0.0, 0.25, 0.1728], ["Ge", 0.25, 0.0, 0.1728], ["Ge", 0.0, 0.75, 0.1728], ["Ge", 0.25, 0.5, 0.1728], ["Ge", 0.5, 0.25, 0.1728], ["Ge", 0.75, 0.0, 0.1728], ["Ge", 0.5, 0.75, 0.1728], ["Ge", 0.75, 0.5, 0.1728], ["Ge", 0.125, 0.125, 0.1296], ["Ge", 0.375, 0.375, 0.1296], ["Ge", 0.125, 0.625, 0.1296], ["Ge", 0.375, 0.875, 0.1296], ["Ge", 0.625, 0.125, 0.1296], ["Ge", 0.875, 0.375, 0.1296], ["Ge", 0.625, 0.625, 0.1296], ["Ge", 0.875, 0.875, 0.1296], ["Ge", 0.0071, 0.9959, 0.0838], ["Ge", 0.2546, 0.2451, 0.0848], ["Ge", 0.0098, 0.4915, 0.0838], ["Ge", 0.2586, 0.7429, 0.0859], ["Ge", 0.5083, 0.9951, 0.0888], ["Ge", 0.756, 0.2442, 0.0857], ["Ge", 0.5056, 0.496, 0.0842], ["Ge", 0.761, 0.7411, 0.0862], ["Ge", 0.1361, 0.3624, 0.0372], ["Ge", 0.3916, 0.1222, 0.0459], ["Ge", 0.1481, 0.8755, 0.0418], ["Ge", 0.3856, 0.622, 0.0402], ["Ge", 0.6343, 0.3692, 0.0414], ["Ge", 0.8823, 0.1221, 0.0407], ["Ge", 0.641, 0.8756, 0.048], ["Ge", 0.8919, 0.6245, 0.0405], ["Ge", 0.9999, 0.2408, 0.9929], ["Ge", 0.3084, 0.9733, 0.0014], ["Ge", 0.0428, 0.7371, 0.9985], ["Ge", 0.2515, 0.5057, 0.9954], ["Ge", 0.5249, 0.2269, 0.9993], ["Ge", 0.743, 0.0048, 0.9998], ["Ge", 0.5159, 0.7629, 0.0047], ["Ge", 0.7839, 0.4729, 0.0006], ["O", 0.9772, 0.9857, 0.4754], ["La", 0.8784, 0.0661, 0.6677], ["Al", 0.8715, 0.9517, 0.7555], ["O", 0.7019, 0.3957, 0.715], ["Al", 0.8861, 0.5154, 0.5917], ["O", 0.2219, 0.0767, 0.7507], ["O", 0.0711, 0.2457, 0.5966], ["O", 0.1675, 0.4487, 0.8444], ["O", 0.7572, 0.5283, 0.7986], ["O", 0.8375, 0.8675, 0.5481], ["O", 0.0203, 0.7882, 0.9488], ["O", 0.7456, 0.7164, 0.7494], ["O", 0.3809, 0.9697, 0.8762], ["La", 0.3698, 0.5994, 0.6946], ["Al", 0.2656, 0.4281, 0.8009], ["O", 0.594, 0.1412, 0.5637], ["La", 0.312, 0.2333, 0.7096], ["O", 0.8111, 0.236, 0.6078], ["La", 0.9812, 0.7702, 0.5006], ["La", 0.1418, 0.6051, 0.9067], ["O", 0.1589, 0.4804, 0.5494], ["O", 0.246, 0.4982, 0.7528], ["La", 0.1715, 0.0153, 0.8996], ["O", 0.1154, 0.3456, 0.7045], ["O", 0.4666, 0.1821, 0.8639], ["O", 0.4063, 0.6709, 0.5192], ["O", 0.1754, 0.8759, 0.6792], ["O", 0.2366, 0.1235, 0.6499], ["Al", 0.959, 0.8656, 0.8397], ["O", 0.3245, 0.9277, 0.6066], ["Al", 0.5408, 0.6556, 0.4941], ["O", 0.9813, 0.9947, 0.8691], ["O", 0.213, 0.2007, 0.8741], ["O", 0.4233, 0.8747, 0.9815], ["O", 0.5306, 0.5003, 0.4776], ["O", 0.6538, 0.7577, 0.6016], ["O", 0.6278, 0.1091, 0.9856], ["Al", 0.9579, 0.9494, 0.5727], ["La", 0.8251, 0.7557, 0.9226], ["La", 0.3458, 0.0937, 0.813], ["O", 0.9896, 0.2698, 0.8376], ["Al", 0.6955, 0.7933, 0.552], ["O", 0.7716, 0.9464, 0.9518], ["La", 0.2425, 0.1422, 0.5815], ["O", 0.7067, 0.1362, 0.719], ["La", 0.9189, 0.4808, 0.8335], ["La", 0.832, 0.5403, 0.7264], ["O", 0.9703, 0.8748, 0.7865], ["O", 0.7952, 0.8355, 0.4677], ["O", 0.5328, 0.5843, 0.6487], ["O", 0.5311, 0.4298, 0.5541], ["O", 0.7396, 0.9678, 0.7818], ["Al", 0.6494, 0.0855, 0.7663], ["La", 0.0529, 0.2241, 0.7674], ["La", 0.5423, 0.9166, 0.6271], ["O", 0.4707, 0.7888, 0.8201], ["O", 0.1487, 0.1607, 0.4528], ["O", 0.9818, 0.524, 0.6311], ["O", 0.377, 0.8139, 0.7372], ["O", 0.5791, 0.7114, 0.4463], ["O", 0.7643, 0.5131, 0.9493], ["Al", 0.1039, 0.4821, 0.7325], ["Al", 0.6716, 0.6304, 0.6309], ["O", 0.5323, 0.5063, 0.9206], ["O", 0.4818, 0.6054, 0.7608], ["O", 0.057, 0.7482, 0.8535], ["La", 0.0516, 0.7224, 0.6523], ["Al", 0.6316, 0.2623, 0.7024], ["O", 0.6057, 0.3719, 0.8608], ["O", 0.0115, 0.1546, 0.949], ["O", 0.8494, 0.8914, 0.7056], ["O", 0.5941, 0.855, 0.6953], ["La", 0.3455, 0.4579, 0.5267], ["O", 0.5918, 0.9076, 0.5418], ["O", 0.9157, 0.3888, 0.5529], ["O", 0.4109, 0.9944, 0.6811], ["O", 0.5043, 0.0241, 0.7625], ["O", 0.0225, 0.5422, 0.4784], ["O", 0.902, 0.369, 0.978], ["O", 0.6862, 0.1272, 0.885], ["La", 0.498, 0.3954, 0.6219], ["La", 0.5203, 0.044, 0.9201], ["La", 0.8803, 0.1563, 0.8915], ["O", 0.3467, 0.3625, 0.4533], ["La", 0.7841, 0.0331, 0.5005], ["O", 0.7691, 0.6749, 0.6695], ["O", 0.6416, 0.2064, 0.8001], ["Al", 0.4158, 0.8211, 0.8688], ["O", 0.3448, 0.4084, 0.6677], ["La", 0.5693, 0.4221, 0.7828], ["O", 0.374, 0.8893, 0.4558], ["La", 0.4008, 0.3671, 0.8929], ["O", 0.7355, 0.2388, 0.4844], ["O", 0.8224, 0.8112, 0.8562], ["O", 0.325, 0.3269, 0.5839], ["O", 0.22, 0.6163, 0.6457], ["O", 0.7062, 0.0249, 0.6297], ["Al", 0.6764, 0.1633, 0.609], ["O", 0.4746, 0.2441, 0.9496], ["O", 0.5998, 0.2385, 0.6489], ["O", 0.8124, 0.3802, 0.8903], ["O", 0.9219, 0.0943, 0.5523], ["O", 0.6706, 0.6619, 0.523], ["La", 0.6994, 0.4397, 0.5259], ["O", 0.6138, 0.6995, 0.969], ["Al", 0.909, 0.4427, 0.927], ["O", 0.7349, 0.5179, 0.599], ["O", 0.5305, 0.7923, 0.9012], ["O", 0.9579, 0.0714, 0.7371], ["Al", 0.7323, 0.7911, 0.7036], ["O", 0.5608, 0.0512, 0.4765], ["La", 0.2968, 0.8451, 0.5381], ["O", 0.1839, 0.7623, 0.4789], ["Al", 0.6119, 0.2198, 0.8514], ["O", 0.2431, 0.718, 0.7918], ["Al", 0.6756, 0.4649, 0.8974], ["O", 0.8527, 0.4058, 0.4483], ["O", 0.2838, 0.7437, 0.8779], ["Al", 0.4765, 0.9241, 0.7228], ["O", 0.2014, 0.9381, 0.8255], ["O", 0.942, 0.5828, 0.9047], ["Al", 0.1129, 0.3157, 0.8678], ["Al", 0.5203, 0.0436, 0.53], ["O", 0.1371, 0.6149, 0.9832], ["O", 0.967, 0.9379, 0.6246], ["Al", 0.1965, 0.7854, 0.8357], ["O", 0.4979, 0.2855, 0.7294], ["O", 0.0841, 0.8803, 0.55], ["Al", 0.3945, 0.7201, 0.7801], ["O", 0.2477, 0.2776, 0.7865], ["O", 0.0459, 0.3823, 0.9102], ["La", 0.1592, 0.8898, 0.7493], ["La", 0.1599, 0.4167, 0.6297], ["Al", 0.021, 0.4944, 0.5297], ["O", 0.9358, 0.6107, 0.5514], ["O", 0.0399, 0.6108, 0.7117], ["Al", 0.5711, 0.6548, 0.9193], ["O", 0.9926, 0.4381, 0.7683], ["O", 0.4018, 0.4384, 0.8242], ["O", 0.3681, 0.0376, 0.5329], ["O", 0.2834, 0.478, 0.9443], ["La", 0.6803, 0.74, 0.8131], ["Al", 0.2742, 0.9729, 0.6561], ["O", 0.285, 0.0441, 0.9555], ["O", 0.6889, 0.6198, 0.8834], ["Al", 0.9324, 0.2372, 0.5758]]}, "structure_after_r2scan": {"lattice_angstrom": [[11.361, 0.0, 0.0], [0.0, 11.361, 0.0], [0.0, 0.0, 32.882]], "sites_fractional": [["Ge", 0.0362, 0.0446, 0.4332], ["Ge", 0.2369, 0.2544, 0.4231], ["Ge", 0.9652, 0.4886, 0.4301], ["Ge", 0.2557, 0.783, 0.4329], ["Ge", 0.4749, 0.982, 0.4341], ["Ge", 0.7614, 0.2748, 0.4328], ["Ge", 0.4543, 0.4574, 0.4291], ["Ge", 0.7068, 0.76, 0.4294], ["Ge", 0.1104, 0.3857, 0.386], ["Ge", 0.3725, 0.1241, 0.3891], ["Ge", 0.1251, 0.8905, 0.3881], ["Ge", 0.3656, 0.628, 0.3934], ["Ge", 0.6136, 0.3673, 0.3885], ["Ge", 0.8796, 0.1357, 0.391], ["Ge", 0.6118, 0.8904, 0.3843], ["Ge", 0.856, 0.636, 0.3912], ["Ge", 0.9976, 0.2513, 0.3439], ["Ge", 0.252, 0.0024, 0.3438], ["Ge", 0.9962, 0.7527, 0.3477], ["Ge", 0.248, 0.5057, 0.3459], ["Ge", 0.4972, 0.2435, 0.3444], ["Ge", 0.7535, 0.0077, 0.3459], ["Ge", 0.4949, 0.747, 0.346], ["Ge", 0.7449, 0.4994, 0.3467], ["Ge", 0.125, 0.125, 0.3023], ["Ge", 0.375, 0.375, 0.3023], ["Ge", 0.125, 0.625, 0.3023], ["Ge", 0.375, 0.875, 0.3023], ["Ge", 0.625, 0.125, 0.3023], ["Ge", 0.875, 0.375, 0.3023], ["Ge", 0.625, 0.625, 0.3023], ["Ge", 0.875, 0.875, 0.3023], ["Ge", 0.0, 0.0, 0.2591], ["Ge", 0.25, 0.25, 0.2591], ["Ge", 0.0, 0.5, 0.2591], ["Ge", 0.25, 0.75, 0.2591], ["Ge", 0.5, 0.0, 0.2591], ["Ge", 0.75, 0.25, 0.2591], ["Ge", 0.5, 0.5, 0.2591], ["Ge", 0.75, 0.75, 0.2591], ["Ge", 0.125, 0.375, 0.2159], ["Ge", 0.375, 0.125, 0.2159], ["Ge", 0.125, 0.875, 0.2159], ["Ge", 0.375, 0.625, 0.2159], ["Ge", 0.625, 0.375, 0.2159], ["Ge", 0.875, 0.125, 0.2159], ["Ge", 0.625, 0.875, 0.2159], ["Ge", 0.875, 0.625, 0.2159], ["Ge", 0.0, 0.25, 0.1728], ["Ge", 0.25, 0.0, 0.1728], ["Ge", 0.0, 0.75, 0.1728], ["Ge", 0.25, 0.5, 0.1728], ["Ge", 0.5, 0.25, 0.1728], ["Ge", 0.75, 0.0, 0.1728], ["Ge", 0.5, 0.75, 0.1728], ["Ge", 0.75, 0.5, 0.1728], ["Ge", 0.125, 0.125, 0.1296], ["Ge", 0.375, 0.375, 0.1296], ["Ge", 0.125, 0.625, 0.1296], ["Ge", 0.375, 0.875, 0.1296], ["Ge", 0.625, 0.125, 0.1296], ["Ge", 0.875, 0.375, 0.1296], ["Ge", 0.625, 0.625, 0.1296], ["Ge", 0.875, 0.875, 0.1296], ["Ge", 0.0049, 0.9965, 0.0849], ["Ge", 0.2534, 0.2449, 0.0854], ["Ge", 0.0115, 0.4897, 0.0859], ["Ge", 0.255, 0.7442, 0.0863], ["Ge", 0.5073, 0.9952, 0.0887], ["Ge", 0.7513, 0.2466, 0.086], ["Ge", 0.5027, 0.4964, 0.085], ["Ge", 0.7581, 0.744, 0.088], ["Ge", 0.131, 0.3599, 0.038], ["Ge", 0.386, 0.119, 0.0459], ["Ge", 0.139, 0.8729, 0.0419], ["Ge", 0.3775, 0.6186, 0.0413], ["Ge", 0.6268, 0.3698, 0.0407], ["Ge", 0.8757, 0.1202, 0.0429], ["Ge", 0.6368, 0.8722, 0.0476], ["Ge", 0.8897, 0.6239, 0.0462], ["Ge", 0.986, 0.2441, 0.9958], ["Ge", 0.2986, 0.97, 0.0019], ["Ge", 0.0309, 0.7295, 0.0015], ["Ge", 0.2407, 0.5048, 0.9968], ["Ge", 0.5202, 0.2212, 0.9996], ["Ge", 0.7384, 0.0047, 0.0004], ["Ge", 0.5071, 0.7577, 0.0064], ["Ge", 0.7832, 0.4801, 0.0063], ["O", 0.9677, 0.983, 0.4751], ["La", 0.8551, 0.047, 0.6689], ["Al", 0.8501, 0.9322, 0.7563], ["O", 0.6659, 0.3715, 0.7152], ["Al", 0.8639, 0.5023, 0.5895], ["O", 0.2017, 0.0633, 0.7508], ["O", 0.0536, 0.2354, 0.5976], ["O", 0.1378, 0.4395, 0.8481], ["O", 0.7269, 0.5048, 0.7992], ["O", 0.8181, 0.8566, 0.5479], ["O", 0.9995, 0.7725, 0.9518], ["O", 0.7244, 0.6944, 0.7503], ["O", 0.371, 0.9537, 0.8736], ["La", 0.3484, 0.586, 0.6938], ["Al", 0.2356, 0.4129, 0.8045], ["O", 0.5909, 0.1261, 0.5609], ["La", 0.2766, 0.2196, 0.7073], ["O", 0.7956, 0.2169, 0.6111], ["La", 0.9657, 0.759, 0.5001], ["La", 0.1199, 0.6003, 0.9072], ["O", 0.1395, 0.4758, 0.5508], ["O", 0.2129, 0.483, 0.757], ["La", 0.1547, 0.0143, 0.8975], ["O", 0.0916, 0.3268, 0.706], ["O", 0.4396, 0.1706, 0.867], ["O", 0.3885, 0.6609, 0.5177], ["O", 0.1471, 0.862, 0.68], ["O", 0.2213, 0.1009, 0.6481], ["Al", 0.9346, 0.8622, 0.842], ["O", 0.3004, 0.9012, 0.6054], ["Al", 0.5246, 0.6494, 0.4932], ["O", 0.9575, 0.9914, 0.8714], ["O", 0.1927, 0.2056, 0.883], ["O", 0.4173, 0.8733, 0.9845], ["O", 0.518, 0.4947, 0.4766], ["O", 0.6445, 0.7422, 0.6023], ["O", 0.6255, 0.1084, 0.9852], ["Al", 0.9379, 0.9327, 0.5737], ["La", 0.8105, 0.7452, 0.9225], ["La", 0.3382, 0.0809, 0.8092], ["O", 0.9635, 0.2574, 0.8462], ["Al", 0.6781, 0.781, 0.5524], ["O", 0.773, 0.9492, 0.9527], ["La", 0.2219, 0.1319, 0.5807], ["O", 0.6751, 0.1123, 0.7182], ["La", 0.8894, 0.4598, 0.8347], ["La", 0.8017, 0.513, 0.7277], ["O", 0.9508, 0.8634, 0.7889], ["O", 0.7836, 0.8304, 0.4683], ["O", 0.5112, 0.5711, 0.6467], ["O", 0.5101, 0.4162, 0.5524], ["O", 0.7165, 0.9457, 0.7815], ["Al", 0.621, 0.0574, 0.765], ["La", 0.0295, 0.2019, 0.7739], ["La", 0.522, 0.8949, 0.6267], ["O", 0.45, 0.7601, 0.8205], ["O", 0.1405, 0.1577, 0.452], ["O", 0.9597, 0.5184, 0.6283], ["O", 0.3511, 0.7853, 0.7372], ["O", 0.5677, 0.7082, 0.4463], ["O", 0.7846, 0.5438, 0.958], ["Al", 0.075, 0.46, 0.7347], ["Al", 0.6528, 0.6129, 0.6306], ["O", 0.5227, 0.4852, 0.9228], ["O", 0.4502, 0.5796, 0.7609], ["O", 0.0385, 0.7578, 0.86], ["La", 0.0154, 0.7086, 0.6568], ["Al", 0.5981, 0.2374, 0.7019], ["O", 0.5881, 0.352, 0.8564], ["O", 0.9963, 0.1531, 0.9535], ["O", 0.832, 0.8675, 0.7067], ["O", 0.5737, 0.8279, 0.6954], ["La", 0.3263, 0.4507, 0.5254], ["O", 0.566, 0.8886, 0.5438], ["O", 0.898, 0.3721, 0.5532], ["O", 0.3875, 0.959, 0.6796], ["O", 0.4796, 0.9902, 0.7615], ["O", 0.0225, 0.5279, 0.478], ["O", 0.8842, 0.367, 0.9829], ["O", 0.6602, 0.1091, 0.8849], ["La", 0.4767, 0.3804, 0.6209], ["La", 0.4938, 0.0302, 0.9212], ["La", 0.8497, 0.1392, 0.9001], ["O", 0.3361, 0.3584, 0.4516], ["La", 0.7733, 0.0284, 0.5009], ["O", 0.7498, 0.6514, 0.6704], ["O", 0.5953, 0.1734, 0.7998], ["Al", 0.3996, 0.8028, 0.8689], ["O", 0.3216, 0.3963, 0.6665], ["La", 0.5362, 0.4001, 0.7816], ["O", 0.3648, 0.8832, 0.4543], ["La", 0.3743, 0.3517, 0.8948], ["O", 0.7251, 0.2308, 0.4822], ["O", 0.7984, 0.8035, 0.8568], ["O", 0.3039, 0.3164, 0.5821], ["O", 0.191, 0.6068, 0.6497], ["O", 0.6836, 0.0076, 0.6301], ["Al", 0.6591, 0.1462, 0.609], ["O", 0.4584, 0.2332, 0.9516], ["O", 0.5733, 0.2188, 0.6476], ["O", 0.7827, 0.3709, 0.9], ["O", 0.907, 0.0804, 0.5542], ["O", 0.6527, 0.6519, 0.5228], ["La", 0.6799, 0.4311, 0.5247], ["O", 0.5983, 0.689, 0.9702], ["Al", 0.8883, 0.4464, 0.9302], ["O", 0.7133, 0.5002, 0.5982], ["O", 0.5094, 0.7724, 0.9031], ["O", 0.9316, 0.0561, 0.7388], ["Al", 0.7131, 0.7678, 0.7044], ["O", 0.5517, 0.0353, 0.4772], ["La", 0.2801, 0.8347, 0.5376], ["O", 0.169, 0.7584, 0.4762], ["Al", 0.5842, 0.1988, 0.8511], ["O", 0.216, 0.7094, 0.795], ["Al", 0.648, 0.4472, 0.8921], ["O", 0.8459, 0.4009, 0.4487], ["O", 0.2634, 0.7362, 0.8792], ["Al", 0.4524, 0.8924, 0.7215], ["O", 0.1832, 0.936, 0.8263], ["O", 0.9216, 0.5736, 0.8981], ["Al", 0.0851, 0.3121, 0.8754], ["Al", 0.507, 0.0285, 0.5303], ["O", 0.1237, 0.6089, 0.986], ["O", 0.9441, 0.9165, 0.6254], ["Al", 0.1748, 0.7841, 0.8381], ["O", 0.4644, 0.2566, 0.7296], ["O", 0.0624, 0.8643, 0.5496], ["Al", 0.3659, 0.695, 0.7814], ["O", 0.2204, 0.2607, 0.7914], ["O", 0.0279, 0.3846, 0.9184], ["La", 0.1388, 0.8764, 0.7499], ["La", 0.139, 0.4133, 0.6283], ["Al", 0.0029, 0.48, 0.5289], ["O", 0.9068, 0.5923, 0.5469], ["O", 0.0044, 0.5844, 0.714], ["Al", 0.5561, 0.6367, 0.9211], ["O", 0.9636, 0.4095, 0.7703], ["O", 0.3732, 0.4244, 0.8273], ["O", 0.3548, 0.0281, 0.5337], ["O", 0.2717, 0.4774, 0.946], ["La", 0.6594, 0.7218, 0.8137], ["Al", 0.2508, 0.9484, 0.6543], ["O", 0.2745, 0.0282, 0.9542], ["O", 0.6706, 0.6025, 0.8839], ["Al", 0.9143, 0.2234, 0.578]]}, "definitions": "The barrier for holes is the channel's valence edge less the insulator's, and that for electrons is the insulator's conduction edge less the channel's. By our own rule, the glass's valence edge passes over one filled level for every 20 anions, which in oxides usually puts it 0.2 to 0.7 eV under the highest, and with nitrogen can put it further. Its conduction edge passes over up to as many empty levels that are spread over fewer than ten atoms.", "run_times": ["r²SCAN and HSE06 on the channel's crystal in our DFT code (8 atoms): 44 s on 16 vCPUs (Intel Xeon).", "melt, quench and vibrations of the glass with PET-MAD, 6 runs (105 atoms): 854 to 948 s each on 4 vCPUs (Intel Xeon).", "r²SCAN relaxation of the glass in our DFT code, 6 runs (105 atoms): 147 to 746 s each on 16 vCPUs (AMD EPYC, Intel Xeon).", "levels of the glass in our DFT code, once with HSE06 and twice with dielectric-dependent PBE0, 6 runs (105 atoms): 318 to 396 s each on 16 vCPUs (AMD EPYC, Intel Xeon).", "melt and quench of the insulator on the channel with PET-MAD, 10 runs (234 atoms): 1,223 to 1,320 s each on 16 vCPUs (AMD EPYC).", "r²SCAN relaxation of the stack in our DFT code, 10 runs (234 atoms): 222 to 521 s each on 16 vCPUs (AMD EPYC, Intel Xeon)."]}